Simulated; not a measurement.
{"formula": "NaAlSi", "space_group": "P4/nmm", "property": "electric field gradients and quadrupole couplings", "method": {"name": "r²SCAN", "program": "dft", "known_error": "In our tests on 74 crystals, 83 quadrupole couplings of various elements lay typically 10% from the measured ones, and within 25% four times in five, though small ones can be far off."}, "notes": ["The gradients are for atoms at rest. Vzz is the tensor's principal value of largest size. A coupling is the size of eQVzz/h, for the isotope's tabulated quadrupole moment Q (Stone, IAEA, INDC(NDS)-0833, 2021)."], "caution": "Some of these results are doubtful; see the notes after them.", "structure": {"origin_choice": 2, "cell": {"a": 4.107, "c": 7.325}, "sites": [["Na", "2c", 0.25, 0.25, 0.3628], ["Al", "2a", 0.75, 0.25, 0], ["Si", "2c", 0.25, 0.25, 0.7918]], "relaxed_in": "r²SCAN", "starting_structure": "a measured one from the Crystallography Open Database"}, "values": {"sites": {"Na": {"Vzz_1e21_V_per_m2": -0.12, "asymmetry": 0.0, "isotope": "23Na", "quadrupole_coupling_size_MHz": 0.312, "highest_NQR_line_MHz": 0.156}, "Al": {"Vzz_1e21_V_per_m2": -0.31, "asymmetry": 0.0, "Vzz_axis": "along c", "isotope": "27Al", "quadrupole_coupling_size_MHz": 1.1, "highest_NQR_line_MHz": 0.33}, "Si": {"Vzz_1e21_V_per_m2": -0.61, "asymmetry": 0.0}}}, "ground_state": {"method": "r²SCAN", "program": "dft", "energy_above_hull_meV_per_atom": 0, "magnetic_order": "none"}, "notes_on_the_results": {"notes": ["By Löwdin's projections, Al's p orbital along the axis of Vzz holds 0.74 electrons, and the two across it 0.64 each on average. These counts move charge from anions to cations, so they compare only between sites with like neighbours, and to about 0.03 electron. In our tests an imbalance of under 0.2 electron followed the gradient poorly.", "At Na and Si, a coarser mesh of k-points may change the gradient by up to a quarter, or by 0.04 × 10²¹ V/m² where it is small.", "The remaining notes are on the crystal's structure and ground state.", "The ground state's bands, in r²SCAN, touch or overlap only slightly, and that functional can close a real gap."]}, "run_times": {"this_property": ["r²SCAN single point with electric field gradients (6 atoms, 3,150 k-points): 5 s on 16 vCPUs (AMD EPYC).", "r²SCAN single point with electric field gradients (6 atoms, 1,452 k-points): 9 s on 4 vCPUs (AMD EPYC).", "r²SCAN single point (6 atoms, 720 k-points): 9 s on 4 vCPUs (AMD EPYC).", "Together these used 2.5 vCPU-minutes."]}}